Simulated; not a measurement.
{"formula": "RbNa2BO3", "space_group": "Pmmn", "property": "point defect", "of": {"defect": "interstitial B"}, "method": {"name": "r²SCAN supercell at one k-point, searched from several starting structures in PBEsol, relaxed in VASP, given its energies by single points in our DFT code, corrected for its size, and set against HSE06's band edges", "program": "VASP 6.6.1 for the supercells' structures, with our DFT code for their energies, our DFT code for the band edges and the permittivity, and pydefect 0.10.1 for the correction", "known_error": "This sort of defect wasn't checked systematically, but donors' levels deeper than 0.1 eV were 0.4 eV from measured ones on average, and anion vacancies' 0.6 eV; formation energies were 0.5 eV off for Schottky and Frenkel pairs, nearly all in halides, and a like calculation of neutral oxygen vacancies was 0.8 eV off. All those tests but the oxygen vacancies' had VASP's energies for the supercells, and not our DFT code's. The cells weren't relaxed again in our DFT code, which would usually change the energies only slightly."}, "notes": ["The remaining notes are on the crystal's structure and ground state.", "The gap in r²SCAN is typically 20 to 30% too narrow, by our tests."], "caution": "Some of these results are doubtful; see the notes after them.", "values": {"host_band_gap_eV": 4.85, "stable_charges": [3, 1, 0, -1], "further_charges_may_be_stable": true, "transition_levels": [{"charges": "+3/+1", "above_valence_band_eV": 1.69, "below_conduction_band_eV": 3.16}, {"charges": "+1/0", "above_valence_band_eV": 2.86, "below_conduction_band_eV": 1.99}, {"charges": "0/-1", "above_valence_band_eV": 4.65, "below_conduction_band_eV": 0.2}], "formation_energy_with_fermi_level_at_valence_band_top_eV": {"+3": -2.94, "+2": -0.76, "+1": 0.44, "0": 3.3, "-1": 7.95}, "formation_energy_with_fermi_level_in_mid_gap_eV": 2.86, "growth_for_these_energies": {"favours_the_defect": "most", "chemical_potentials_from_elements_at_0_K_eV": {"B": -0.08}, "in_equilibrium_with": ["solid Na₃B₂₀ from the Materials Project", "solid B₆O from the Materials Project", "solid RbBO₂ from the Materials Project"]}, "opposite_growth": {"chemical_potentials_from_elements_at_0_K_eV": {"B": -7.56}, "in_equilibrium_with": ["O₂ gas at 1000 K and 1 bar", "solid Rb₃BO₃ (structure by analogy)", "solid Na₂O from the Materials Project"], "adds_to_formation_energy_eV": 7.48}, "unpaired_electrons": {"+3": 0, "+1": 0, "0": 1, "-1": 0}}, "structure": {"origin_choice": 2, "cell": {"a": 5.668, "b": 6.084, "c": 5.526}, "sites": [["Rb", "2a", 0.25, 0.25, 0.1104], ["Na", "4e", 0.25, 0.5187, 0.6343], ["B", "2b", 0.25, 0.75, 0.2133], ["O", "2b", 0.25, 0.75, 0.9639], ["O", "4f", 0.5398, 0.25, 0.655]], "relaxed_in": "r²SCAN", "starting_structure": "a measured one from the Crystallography Open Database"}, "ground_state": {"method": "r²SCAN", "program": "our DFT code", "energy_above_hull_meV_per_atom": 0, "magnetic_order": "none"}, "notes_on_the_results": {"notes": ["Charges from +3 to −1 were calculated, in a supercell of 56 atoms whose images lie 10.0 Å apart. There, at one mean-value k-point, away from Γ, VASP relaxed about 41 defect structures with PBEsol, and then, with r²SCAN, the best at each charge that the defect held. A relaxation stops, often at its first step in the second functional, once it is predicted to gain under 4 meV more in the first or 8 meV in the second, and that gain is counted. One that runs out of steps may have up to 50 meV left. The size correction (after Kumagai and Oba) uses a static permittivity of 6.0 to 7.1 by axis.", "Aligned by the mean electrostatic potential, HSE06's valence-band top lies 0.83 eV below r²SCAN's, and its conduction-band bottom 0.16 eV above r²SCAN's, whose gap is 3.86 eV with the supercell's settings. Unless it is said below, a deep level stays put while those edges move, so its depth changes by that edge's shift.", "The formation energies and levels are from single points in our DFT code with r²SCAN, at the same k-point, on the structures that VASP relaxed: the perfect cell's and the defect's at charges of +3, +2, +1, 0 and −1. The elements' energies are our DFT code's too, as the chemical potentials are. The structures, the spins, the orbitals that decide which states count and the relaxation that follows a capture are VASP's. So are r²SCAN's own gap and band edges above.", "The level (+3/+1) takes more than one electron at once (negative U), and there the charge +2 lies 0.49 eV higher.", "At a charge of +3, it has 3 O at 1.37 to 1.40 Å, and one Na atom has moved 1.8 Å away from it. At a charge of +1, it has 1 O at 1.21 Å, and one O atom has moved 0.8 Å away from it. At a charge of 0, with one unpaired electron and 81% of the atoms' spin on two B, one O and one Rb, it has 1 O at 1.27 Å, and one O atom has moved 0.8 Å away from it. At a charge of −1, it has 1 O at 1.32 Å, and 2 O atoms have moved 0.7 to 1.0 Å away from it.", "From its element at 0 K, whatever else that would form, it costs 0.08 eV less.", "At a charge of +3 the defect can capture an electron from the conduction-band bottom, which frees 2.67 eV. Its luminescence isn't settled, since the defect has no clear centre, which the size correction needs for a change of charge with the atoms held, so these numbers are only for information. The atoms then move, and give 1.80 eV to phonons, so the emission peaks at 0.87 eV. Of that relaxation, 0.41 eV is the correction for the cell's size, mostly for the ions' polarisation beyond it. The motion and its forces are only those within the cell. By the forces that set off that motion, the phonons' mean energy is 12 meV, and so the Huang–Rhys factor is 156. That makes the band 0.34 eV wide at half its height in the cold, and 0.72 eV at 300 K. The two states' parabolas cross 0.11 eV up, which is the classical barrier to capture without light. Any error in HSE06's gap passes into these energies. This capture is at the level (+3/+2), 2.18 eV above the valence-band top and 2.67 eV below the conduction-band bottom. That isn't among the levels above, since the state at a charge of +2 misses being stable by 0.49 eV where it comes nearest. In that state, with one unpaired electron and 75% of the atoms' spin on one B and one Rb, it has 3 O at 1.43 to 1.51 Å, and one O atom has moved 1.4 Å towards it. The atoms' path between the two charges isn't known, so the phonons' energy, the Huang–Rhys factor and the barrier can't be trusted. In our tests in GaN, this method's emission peaks were 0.15 to 0.9 eV too low.", "Where this defect's charge is +3, an atom has left its site, or a carrier lies some way off, so the defect has no clear centre. The size correction's point charge is then put at whichever of several places, among the defect's parts, makes the correction largest. One point charge describes so extended a defect only roughly, so that energy and its levels are less sure.", "O₂ is taken as no richer than at 1000 K and 1 bar, and all else is at 0 K. With the Fermi level less than 0.98 eV above the valence-band top its energy is below zero, so it would form until it had pushed the Fermi level back.", "The size correction reaches 3.1 eV, so the energy at a charge of +3 and +2 is less sure. Each charge's spin was chosen at a k-point that splits degenerate levels, and in PBEsol unless another came close there, so a higher one may be the true one. Only its likeliest places were calculated, so a lower one may have been missed. Only the nearest neighbours are listed, so longer bonds may be left out. HSE06 often makes so wide a gap too narrow, by a few tenths of an eV or, in the widest, by over 2 eV, so levels may lie further from one edge or both than is given, and one just inside the true gap may be missed. The edges' error also passes into the formation energies of charged states, and of those with a shallow or localised carrier.", "The search started with this B in the crystal's open spaces, in a bond, and sharing a site with an atom of each element, though the outermost charges may have begun only in the open spaces. Where that left a charge with several likely forms, r²SCAN relaxed each, and chose among them. A lower form that none of the starts leads to isn't ruled out."]}, "run_times": {"this_property": ["Our DFT code, r²SCAN single point (14 atoms, 54 k-points): 8 s on 4 vCPUs (AMD EPYC).", "Our DFT code, HSE06 single point (14 atoms, 36 k-points): 22 s on 16 vCPUs (AMD EPYC).", "Our DFT code, r²SCAN single point with band energies (14 atoms, 108 k-points, bands at 4 k-points): 9 s on 4 vCPUs (AMD EPYC).", "Our DFT code, r²SCAN DFPT Γ-point phonons, permittivity and Born charges with their ground state (14 atoms, 54 k-points, further k-points of its own for the field's response): 25 s on 16 vCPUs (AMD EPYC).", "pydefect, finite-size charge corrections, 55 runs: 2 to 4 s each on 4 vCPUs, summing to 2.4 min.", "Our DFT code, r²SCAN single point, 6 runs (1 k-point): from 19 s (57 atoms, charged cell) to 41 s (57 atoms, spin-polarised, charged cell) on 4 vCPUs (Intel Xeon), summing to 2.6 min.", "Its runs, timed or not, include those on the perfect crystal, and any on an element, but not those behind its hull of competing phases."]}}